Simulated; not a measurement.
{"formula": "AgPd2Te4", "space_group": "P2/m", "property": "orbital make-up of the electronic states", "method": {"name": "r²SCAN+rVV10, with Löwdin's projections of the states", "program": "our DFT code", "known_error": "In our tests on 61 crystals, our DFT code and VASP agreed within 0.05 eV on a centre and 1 point on a share nine times in ten, but another choice of orbitals often changes a share by 10 to 60% of itself, and typically moves a centre by 0.1 eV, or by 0.3 for an early metal's d and 0.7 for a metal's p."}, "notes": ["Our DFT code projects the states on free atoms' orbitals, made orthogonal by Löwdin's method, and our own script averages over energy, so counts and shares are approximate.", "A shell's centre is the mean energy of the middle 80% of its filled states, over all its element's atoms, and its marks are the means around their 10% and 90% points. Its count includes its share of the bonds, so a formally empty shell has one too.", "Energies are from the Fermi level, and states are counted down to −12 eV, or −17 for Te 5s and Te 5p. A shell may have gaps between its marks, so its centre is a mean and needn't be a level. Weight in a distant band can pull a mark far out, and the centre too.", "Densities of states are of both spins, and are converged to about 5%, except beside narrow peaks and in dips. Those at the Fermi level are averaged over about 0.1 eV, so beside a steep edge they take in its tail.", "The rest of the states lies in shells that aren't named, such as most elements' outer s, or in no orbital, as between the atoms. Most metals' empty p shells aren't projected on, so their neighbours' counts and shares take in part of that weight.", "These states are calculated without spin–orbit coupling, which would split Te 5p."], "structure": {"cell": {"a": 5.594, "b": 4.087, "c": 7.52, "beta": 90.1}, "sites": [["Ag", "1a", 0, 0, 0], ["Pd", "1d", 0.5, 0, 0], ["Pd", "1h", 0.5, 0.5, 0.5], ["Te", "2m", 0.2109, 0, 0.3817], ["Te", "2n", 0.3015, 0.5, 0.8264]], "relaxed_in": "r²SCAN+rVV10", "starting_structure": "a calculated one from the Alexandria database"}, "values": {"filled_shells": {"Ag 4d": {"electrons_per_atom": 9.8, "centre_eV": -4.55, "lower_mark_eV": -5.5, "upper_mark_eV": -2.9}, "Pd 4d": {"electrons_per_atom": 9.2, "centre_eV": -3.49, "lower_mark_eV": -5.3, "upper_mark_eV": -1.9}, "Te 5s": {"electrons_per_atom": 1.9, "centre_eV": -11.72, "lower_mark_eV": -12.8, "upper_mark_eV": -6.7}, "Te 5p": {"electrons_per_atom": 4.2, "centre_eV": -3.44, "lower_mark_eV": -5.8, "upper_mark_eV": -0.8}}, "states_at_the_fermi_level_per_eV_per_atom": 0.4, "mean_states_per_eV_per_atom_in_ranges_from_the_fermi_level": {"−1.5 to 0 eV": 0.52, "−0.3 to 0 eV": 0.42, "0 to 0.3 eV": 0.39, "0 to 1.5 eV": 0.51}, "shares_at_the_fermi_level_percent": {"Te 5p": 63, "Pd 4d": 23, "Te 5s": 4, "Ag 4d": 2, "the rest": 8}, "states_at_the_fermi_level_per_eV_per_atom_of_its_element": {"Ag 4d": 0.06, "Pd 4d": 0.31, "Te 5s": 0.03, "Te 5p": 0.44}}, "ground_state": {"method": "r²SCAN+rVV10", "program": "our DFT code", "energy_above_hull_meV_per_atom": 54, "magnetic_order": "none"}, "notes_on_the_results": {"notes": ["Within 1.5 eV of the Fermi level the density of states, per eV and atom and averaged over about 0.1 eV, is highest (0.78) at +1.30 eV. Within 1.5 eV of the Fermi level it is lowest (0.37) at −0.60 eV."]}, "run_times": {"this_property": ["Our DFT code, r²SCAN+rVV10 single point with density of states (7 atoms, 315 k-points, 1,728-point k-mesh for the density of states): 27 s on 16 vCPUs (AMD EPYC)."]}}